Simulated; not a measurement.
{"material": "ZrO2 with Sc on 6.25% of the cation sites and compensating vacancies on 1.56% of the O sites, as a (001) film at -2% biaxial strain", "series": ["Fluorite oxides with 2 Sc on cation sites and 1 anion vacancy, in a cell of 32 formula units, as a (001) film at -2% strain: the host changes", "ZrO2 with 2 X on cation sites and 1 anion vacancy, in a cell of 32 formula units, as a (001) film at -2% strain: the element X changes", "ZrO2 with 2 Sc on cation sites and 1 anion vacancy, in a cell of 32 formula units, as a (001) film: the strain changes", "ZrO2 with 2n Sc on cation sites and n anion vacancies, in a cell of 32 formula units, as a (001) film at -2% strain: the number n changes"], "method": "Plane-wave PAW DFT in our DFT code, with static nuclei, in a neutral periodic cell of 32 formula units, Zr30Sc2O63. Structures were searched with the learned potential PET-MAD, which also proposed the steps, and relaxed on r²SCAN+rVV10's forces at the k-point (¼, ¼, ¼). Values in r²SCAN, PBEsol and LDA are each relaxed again in that functional, on its own lattice, and HSE06's are single points on the r²SCAN+rVV10 structures. Energies, gaps and charges are taken on four k-points that include Γ, after a search for lower electronic states, which also tries spin in the main method, and in the others if the gap is narrow. A gap is between the last filled and the first empty level there, a defect's included. The smooth cutoff is centred at 570 eV, or 510 eV in HSE06. The film is a bulk cell with no surfaces, whose plane is held at this strain from the same composition's stress-free polar phase (positive is tensile). It can stretch and shear out of that plane. The polar phase's long axis is a, its polar and spacer layers alternate along b, and its polar axis is c. Space groups are those of the pure oxides. Each phase was tested for a plateau by relaxing its atoms further, towards 0.001 eV/Å, and then its cell if they moved, and any fall of over 0.5 meV per formula unit was kept. The cations are in one fixed quasi-random arrangement. Coordinations are Hoppe's effective ones, with their weighted bond lengths. PET-MAD tried each compensating vacancy or guest anion on each site in turn, separately in each stress-free phase. The search for the tetragonal phase leans against forms in which Hf and Zr lose their eighth bond, and of two searches for a sevenfold phase, one that keeps it whole is preferred to one that half collapses. Each rival phase is clamped to the same plane, in the lowest of the orientations that fit it best. The polar phase has the film's named orientation, and is listed again in its own lowest one, which is the fair match for its rivals. Lattices are in the first one's axes. The orientations that are tried follow the pure phase's shape and symmetry, so with dopants or vacancies an untried one can lie lower. The other methods keep the main one's orientations, which needn't be their lowest, as the functionals differ in how far they favour a denser one. A phase that wasn't found may last in an orientation that fits less well. Two cells' levels are lined up by the mean electrostatic potential at their O atoms. There is no vibrational, surface or interface energy.", "known_errors": ["The checks against measurements give mean differences, for r²SCAN+rVV10 unless another method is named. Our marks were set beforehand. A value's is in brackets, and changes between compositions or stresses have to be within 50% of their size, with 80% going the right way.", "The polar phase's lattice constants, against measured ones of HfO2 with Ce, Y or Zr and of ZrO2: 0.6% off on 16 values (mark 1%). This met our marks.", "The HSE06 gap, against a film of Hf0.5Zr0.5O2: 6% too high on 1 value (mark 10%). This met our marks.", "The tetragonal phase's energy over the monoclinic's at 0 K, against the heats of that change in hot HfO2 and ZrO2: 28% too high on 2 values (mark 30%); the change is 98% off. This missed our marks.", "Whether the dopants with which one lab found a high remanent polarisation (Y, La, Sr, Ba, Nd, Sm and Er) favour polar over monoclinic HfO2, at 6.25%, more than those with a low one (Al, Ga, In, Mg, Co and Ni): 42 of 42 pairs go the right way. This met our marks. The order within either group wasn't tested.", "Which way HfO2's phases move with more Y, Sr, Ba, Mg or Ce, against experiment: 5 of 6 go the right way. This met our marks. The wrong one is Mg's.", "Other dopants weren't checked, nor the effects of vacancies or strain.", "VASP's r²SCAN+rVV10 differs by 6% on 23 energies (of 36 meV per formula unit on average).", "In undoped crystals, on 33 energies (of 47 meV per formula unit on average), the differences from the RPA are 6% for r²SCAN+rVV10, 33% for r²SCAN, 13% for PBEsol, 35% for LDA and 50% for HSE06.", "A doped cell's stress-free phases are searched twice, the second time harder. So a lower form may remain.", "Another quasi-random arrangement of the dopants changed 84 energies between phases by 24% on average, and 28 meV per formula unit at most."], "energy_over_the_polar_phase_meV_per_formula_unit": {"monoclinic (P2₁/c)": {"r²SCAN+rVV10": -24.3, "r²SCAN": -38.9, "PBEsol": -39.3, "LDA": -25.6, "HSE06": -47.4, "methods_agree_on_the_sign": "yes"}, "antipolar orthorhombic (Pbca)": {"r²SCAN+rVV10": -41.4, "r²SCAN": -36.4, "PBEsol": -37.6, "LDA": -41.4, "HSE06": -32.0, "methods_agree_on_the_sign": "yes"}, "tetragonal (P4₂/nmc)": {"r²SCAN+rVV10": -1.3, "r²SCAN": 6.3, "PBEsol": -2.0, "LDA": -24.3, "HSE06": 5.5, "methods_agree_on_the_sign": "no"}, "best-oriented polar": {"r²SCAN+rVV10": -25.1, "r²SCAN": -23.8, "PBEsol": -24.0, "LDA": -25.9, "HSE06": -22.3, "methods_agree_on_the_sign": "yes"}}, "lowest_of_these": {"r²SCAN+rVV10": "antipolar", "r²SCAN": "monoclinic", "PBEsol": "monoclinic or antipolar (within 2 meV)", "LDA": "antipolar", "HSE06": "monoclinic"}, "changes": {"from": "ZrO2 with Sc on 6.25% of the cation sites and compensating vacancies on 1.56% of the O sites, as a (001) film at 0% biaxial strain", "the monoclinic (P2₁/c) phase's energy over that of the polar phase in the film's named orientation, in meV per formula unit": {"r²SCAN+rVV10": 5.5, "r²SCAN": 4.0, "PBEsol": 6.7, "LDA": 8.7, "HSE06": 5.8, "methods_agree_on_the_sign": "yes"}, "the antipolar orthorhombic (Pbca) phase's energy over that of the polar phase in the film's named orientation, in meV per formula unit": {"r²SCAN+rVV10": -32.5, "r²SCAN": -31.3, "PBEsol": -30.8, "LDA": -32.4, "HSE06": -29.2, "methods_agree_on_the_sign": "yes"}, "the tetragonal (P4₂/nmc) phase's energy over that of the polar phase in the film's named orientation, in meV per formula unit": {"r²SCAN+rVV10": -19.2, "r²SCAN": -15.8, "PBEsol": -21.3, "LDA": -30.5, "HSE06": -19.2, "methods_agree_on_the_sign": "yes"}, "the best-oriented polar phase's energy over that of the polar phase in the film's named orientation, in meV per formula unit": {"r²SCAN+rVV10": -25.1, "r²SCAN": -23.8, "PBEsol": -24.0, "LDA": -25.9, "HSE06": -22.3, "methods_agree_on_the_sign": "yes"}, "the polar phase's gap, in eV": {"r²SCAN+rVV10": -0.01, "r²SCAN": -0.01, "PBEsol": -0.02, "LDA": -0.01, "HSE06": -0.01, "methods_agree_on_the_sign": "too close to tell"}, "the polar phase's last filled and first empty levels, in eV": {"HSE06": [0.05, 0.04]}}, "phases": {"polar orthorhombic (Pca2₁)": {"search": "PET-MAD relaxed 17 starts, of which 17 kept this phase, and r²SCAN+rVV10 refined 1.", "r²SCAN+rVV10": {"a_b_c_A": [5.155, 4.959, 5.162], "angles_deg": [89.9, 89.8, 90.0], "volume_per_cation_site_A3": 32.99, "by_element": {"Sc": {"coordination": 6.3, "bond_A": 2.122, "bader_charge_e": 2.11}, "Zr": {"coordination": 6.7, "bond_A": 2.127, "bader_charge_e": 2.68}, "O": {"coordination": 3.4, "bond_A": 2.125, "bader_charge_e": -1.34}}, "mean_anion_shifts_from_fluorite_A": {"tetragonal_along_a": 0.33, "polar_along_c": 0.286, "antipolar_along_c": 0.282}, "mean_stress_in_the_plane_GPa": -9.6, "rms_shift_from_the_pure_phase_A": 0.08}, "r²SCAN": {"a_b_c_A": [5.171, 4.969, 5.174], "angles_deg": [89.9, 89.8, 90.0]}, "PBEsol": {"a_b_c_A": [5.141, 4.949, 5.151], "angles_deg": [89.9, 89.8, 90.0]}, "LDA": {"a_b_c_A": [5.097, 4.915, 5.115], "angles_deg": [89.9, 89.7, 90.0]}, "gap_eV": {"r²SCAN+rVV10": 3.78, "r²SCAN": 3.85, "PBEsol": 3.38, "LDA": 3.36, "HSE06": 4.91}, "lowest_sites_found": [{"what": "anion vacancy", "bonded_sites": ["Sc", "Zr", "Zr"], "nearest_dopant_A": 2.0}]}, "monoclinic (P2₁/c)": {"search": "PET-MAD relaxed 20 starts, of which 20 kept this phase, and r²SCAN+rVV10 refined 4.", "r²SCAN+rVV10": {"a_b_c_A": [5.155, 4.959, 5.37], "angles_deg": [97.9, 90.0, 90.0], "volume_per_cation_site_A3": 33.99, "by_element": {"Sc": {"coordination": 6.2, "bond_A": 2.109, "bader_charge_e": 2.1}, "Zr": {"coordination": 6.6, "bond_A": 2.12, "bader_charge_e": 2.67}, "O": {"coordination": 3.4, "bond_A": 2.119, "bader_charge_e": -1.34}}, "mean_stress_in_the_plane_GPa": -9.5}, "r²SCAN": {"a_b_c_A": [5.171, 4.969, 5.399], "angles_deg": [98.1, 90.0, 90.0]}, "PBEsol": {"a_b_c_A": [5.141, 4.949, 5.373], "angles_deg": [98.3, 90.0, 90.0]}, "LDA": {"a_b_c_A": [5.097, 4.915, 5.328], "angles_deg": [98.3, 90.0, 90.0]}, "gap_eV": {"r²SCAN+rVV10": 3.94, "r²SCAN": 3.99, "PBEsol": 3.53, "LDA": 3.48, "HSE06": 5.07}, "last_filled_and_first_empty_levels'_shifts_from_the_polar_phase_eV": {"HSE06": [-0.15, 0.0]}, "lowest_sites_found": [{"what": "anion vacancy", "bonded_sites": ["Sc", "Zr", "Zr"], "nearest_dopant_A": 2.0}]}, "antipolar orthorhombic (Pbca)": {"search": "PET-MAD relaxed 18 starts, of which 18 kept this phase, and r²SCAN+rVV10 refined 1.", "r²SCAN+rVV10": {"a_b_c_A": [5.155, 4.959, 5.263], "angles_deg": [90.3, 89.8, 90.0], "volume_per_cation_site_A3": 33.64, "by_element": {"Sc": {"coordination": 6.3, "bond_A": 2.143, "bader_charge_e": 2.11}, "Zr": {"coordination": 6.7, "bond_A": 2.145, "bader_charge_e": 2.69}, "O": {"coordination": 3.4, "bond_A": 2.143, "bader_charge_e": -1.35}}, "mean_stress_in_the_plane_GPa": -0.2}, "r²SCAN": {"a_b_c_A": [5.171, 4.969, 5.273], "angles_deg": [90.4, 89.8, 90.0]}, "PBEsol": {"a_b_c_A": [5.141, 4.949, 5.251], "angles_deg": [90.3, 89.8, 90.0]}, "LDA": {"a_b_c_A": [5.097, 4.915, 5.213], "angles_deg": [90.3, 89.8, 90.0]}, "gap_eV": {"r²SCAN+rVV10": 3.85, "r²SCAN": 3.93, "PBEsol": 3.48, "LDA": 3.44, "HSE06": 5.0}, "last_filled_and_first_empty_levels'_shifts_from_the_polar_phase_eV": {"HSE06": [-0.17, -0.08]}, "lowest_sites_found": [{"what": "anion vacancy", "bonded_sites": ["Sc", "Zr", "Zr"], "nearest_dopant_A": 2.0}]}, "tetragonal (P4₂/nmc)": {"search": "PET-MAD relaxed 18 starts, of which 18 kept this phase, and r²SCAN+rVV10 refined 2.", "r²SCAN+rVV10": {"a_b_c_A": [5.155, 4.959, 5.114], "angles_deg": [89.8, 90.0, 90.0], "volume_per_cation_site_A3": 32.68, "by_element": {"Sc": {"coordination": 6.3, "bond_A": 2.136, "bader_charge_e": 2.12}, "Zr": {"coordination": 6.9, "bond_A": 2.151, "bader_charge_e": 2.69}, "O": {"coordination": 3.5, "bond_A": 2.15, "bader_charge_e": -1.35}}, "mean_stress_in_the_plane_GPa": -7.0, "rms_shift_from_the_pure_phase_A": 0.09, "share_of_Hf_and_Zr_with_eight_bonds_of_those_that_vacancies_allow": 1}, "r²SCAN": {"a_b_c_A": [5.171, 4.969, 5.127], "angles_deg": [89.8, 90.0, 90.0]}, "PBEsol": {"a_b_c_A": [5.141, 4.949, 5.1], "angles_deg": [89.8, 90.0, 90.0]}, "LDA": {"a_b_c_A": [5.097, 4.915, 5.057], "angles_deg": [89.8, 90.0, 90.0]}, "gap_eV": {"r²SCAN+rVV10": 4.44, "r²SCAN": 4.47, "PBEsol": 3.88, "LDA": 3.85, "HSE06": 5.57}, "last_filled_and_first_empty_levels'_shifts_from_the_polar_phase_eV": {"HSE06": [-0.12, 0.54]}, "lowest_sites_found": [{"what": "anion vacancy", "bonded_sites": ["Sc", "Zr", "Zr", "Zr"], "nearest_dopant_A": 2.0}]}, "best-oriented polar": {"search": "PET-MAD relaxed 18 starts, of which 18 kept this phase, and r²SCAN+rVV10 refined 2.", "r²SCAN+rVV10": {"a_b_c_A": [5.155, 4.959, 5.285], "angles_deg": [90.3, 89.7, 90.0], "volume_per_cation_site_A3": 33.77, "by_element": {"Sc": {"coordination": 6.2, "bond_A": 2.136, "bader_charge_e": 2.11}, "Zr": {"coordination": 6.7, "bond_A": 2.14, "bader_charge_e": 2.69}, "O": {"coordination": 3.4, "bond_A": 2.139, "bader_charge_e": -1.35}}, "mean_stress_in_the_plane_GPa": -1.3}, "r²SCAN": {"a_b_c_A": [5.171, 4.969, 5.299], "angles_deg": [90.3, 89.7, 90.0]}, "PBEsol": {"a_b_c_A": [5.141, 4.949, 5.27], "angles_deg": [90.3, 89.7, 90.0]}, "LDA": {"a_b_c_A": [5.097, 4.915, 5.228], "angles_deg": [90.3, 89.7, 90.0]}, "gap_eV": {"r²SCAN+rVV10": 3.81, "r²SCAN": 3.88, "PBEsol": 3.43, "LDA": 3.39, "HSE06": 4.95}, "last_filled_and_first_empty_levels'_shifts_from_the_polar_phase_eV": {"HSE06": [-0.08, -0.04]}}, "non-polar orthorhombic (Pbcn)": {"not_found": "It wasn't found without stress, so it wasn't tried as a film."}}, "r²SCAN+rVV10_structure_of_the_polar_phase": {"cell_A": [[10.31, 0.0, 0.0], [0.0, 9.918, 0.0], [0.044, 0.02, 10.324]], "fractional_positions": {"Sc": "0.0156 0.0060 0.0021; 0.2254 0.5282 0.2596", "Zr": "0.0169 0.0097 0.4970; 0.9869 0.2409 0.2448; 0.9834 0.2389 0.7492; 0.0191 0.5088 0.0015; 0.0159 0.5090 0.5006; 0.9831 0.7428 0.2485; 0.9832 0.7419 0.7524; 0.2339 0.0123 0.2493; 0.2312 0.0063 0.7482; 0.2561 0.2336 0.9848; 0.2649 0.2422 0.5003; 0.2335 0.5095 0.7474; 0.2636 0.7414 0.9986; 0.2655 0.7423 0.5012; 0.5143 0.0095 0.0052; 0.5161 0.0055 0.5036; 0.5006 0.2355 0.2610; 0.4852 0.2401 0.7510; 0.5125 0.5094 0.9980; 0.5141 0.5115 0.4980; 0.4816 0.7388 0.2482; 0.4845 0.7400 0.7506; 0.7399 0.0066 0.2499; 0.7347 0.0093 0.7526; 0.7686 0.2387 0.9988; 0.7694 0.2409 0.5009; 0.7325 0.5108 0.2487; 0.7338 0.5090 0.7501; 0.7676 0.7401 0.9976; 0.7665 0.7402 0.5006", "O": "0.1350 0.1455 0.1219; 0.1209 0.1506 0.3728; 0.1305 0.1458 0.6229; 0.1179 0.1444 0.8699; 0.0925 0.4010 0.1738; 0.1846 0.4139 0.4340; 0.0650 0.4107 0.6806; 0.1849 0.4101 0.9261; 0.1263 0.6529 0.1255; 0.1169 0.6507 0.3765; 0.1313 0.6467 0.6258; 0.1180 0.6436 0.8752; 0.0644 0.9158 0.1910; 0.1880 0.9154 0.4323; 0.0649 0.9099 0.6771; 0.1829 0.9089 0.9277; 0.3795 0.1382 0.1297; 0.3721 0.1044 0.3763; 0.3819 0.1045 0.6262; 0.3675 0.0990 0.8759; 0.4283 0.3441 0.4197; 0.3159 0.3375 0.6814; 0.4285 0.3387 0.9336; 0.3753 0.5982 0.1262; 0.3680 0.6085 0.3764; 0.3815 0.6034 0.6250; 0.3676 0.6046 0.8740; 0.3188 0.8460 0.1750; 0.4358 0.8385 0.4315; 0.3164 0.8374 0.6816; 0.4363 0.8380 0.9341; 0.6372 0.1452 0.1289; 0.6238 0.1421 0.3802; 0.6327 0.1467 0.6278; 0.6155 0.1457 0.8792; 0.5543 0.4099 0.1803; 0.6792 0.4061 0.4254; 0.5647 0.4102 0.6785; 0.6816 0.4093 0.9307; 0.6281 0.6458 0.1247; 0.6179 0.6464 0.3744; 0.6307 0.6451 0.6244; 0.6191 0.6463 0.8745; 0.5616 0.9174 0.1880; 0.6869 0.9111 0.4344; 0.5645 0.9118 0.6840; 0.6816 0.9132 0.9367; 0.8834 0.1043 0.1252; 0.8713 0.1046 0.3744; 0.8818 0.1023 0.6242; 0.8666 0.1056 0.8735; 0.8195 0.3425 0.1801; 0.9345 0.3401 0.4280; 0.8158 0.3392 0.6794; 0.9360 0.3387 0.9318; 0.8809 0.6007 0.1254; 0.8667 0.6023 0.3747; 0.8813 0.6040 0.6262; 0.8685 0.6004 0.8756; 0.8120 0.8344 0.1818; 0.9349 0.8380 0.4328; 0.8129 0.8370 0.6846; 0.9320 0.8375 0.9312"}}, "run_times": ["one phase's search with PET-MAD, and its r²SCAN+rVV10 relaxations in our DFT code, 10 runs (95 atoms): 505 to 3,113 s each on 4 vCPUs (AMD EPYC).", "tighter r²SCAN+rVV10 relaxations of the phases in our DFT code, 6 runs (95 atoms): 74 to 153 s each on 8 vCPUs (Intel Xeon).", "one phase's r²SCAN+rVV10 relaxations in our DFT code as a clamped film, with starts and steps from PET-MAD, 5 runs (95 atoms): 109 to 420 s each on 8 vCPUs (AMD EPYC, Intel Xeon).", "r²SCAN+rVV10 single points in our DFT code, with a search for lower electronic states and Bader charges (95 atoms): 2,482 s on 8 vCPUs (Intel Xeon).", "the phases, bands and saddle relaxed again in r²SCAN, in our DFT code, with steps from PET-MAD (95 atoms): 1,657 s on 8 vCPUs (Intel Xeon).", "tighter r²SCAN relaxations of the phases in our DFT code (95 atoms): 331 s on 8 vCPUs (AMD EPYC).", "r²SCAN single points in our DFT code, with a search for lower electronic states (95 atoms): 658 s on 8 vCPUs (Intel Xeon).", "the phases, bands and saddle relaxed again in PBEsol, in our DFT code, with steps from PET-MAD (95 atoms): 4,350 s on 8 vCPUs (Intel Xeon).", "tighter PBEsol relaxations of the phases in our DFT code (95 atoms): 334 s on 8 vCPUs (Intel Xeon).", "PBEsol single points in our DFT code, with a search for lower electronic states (95 atoms): 215 s on 8 vCPUs (Intel Xeon).", "the phases, bands and saddle relaxed again in LDA, in our DFT code, with steps from PET-MAD (95 atoms): 1,578 s on 8 vCPUs (Intel Xeon).", "tighter LDA relaxations of the phases in our DFT code (95 atoms): 218 s on 8 vCPUs (Intel Xeon).", "LDA single points in our DFT code, with a search for lower electronic states (95 atoms): 264 s on 8 vCPUs (Intel Xeon).", "HSE06 single points in our DFT code, with a search for lower electronic states (95 atoms): 1,637 s on 16 vCPUs (AMD EPYC)."]}